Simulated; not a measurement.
{"formula": "AgMg2AlTe4", "space_group": "I-42m", "property": "vacancy", "of": {"defect": "Te vacancy", "charge": 0}, "method": {"name": "r²SCAN+rVV10 supercell, relaxed in a fixed cell", "program": "dft", "known_error": "In 25 pure metals the vacancy's energy was 0.3 eV from the measured one on average and up to 1.1 eV off, and five vacancies other than O's in compounds with a gap were 0.2 to 1.1 eV too low; no alloy or metallic compound was checked, and of magnetic compounds only two oxides, whose O vacancies were 0.3 and 0.9 eV too high."}, "notes": ["It is in a supercell of 64 atoms that repeats every 12.8 Å.", "In the compound the chemical potential of Te is at most its element's, and wherever it is lower, the vacancy costs less by as much.", "Only the neutral defect was calculated, though in a crystal with a gap a charged one may cost less.", "The values leave out spin–orbit coupling.", "The remaining notes are on the crystal's structure and ground state.", "r²SCAN+rVV10 puts Cu's and Ag's filled d levels too high, so such a compound's gap is typically 0.6 to 1.1 eV too narrow, and can close.", "With spin–orbit coupling a gap in r²SCAN+rVV10 is usually too narrow, so it needn't be nearer the real one than the gap without."], "structure": {"cell": {"a": 6.402, "c": 12.414}, "sites": [["Ag", "2a", 0, 0, 0], ["Mg", "4d", 0, 0.5, 0.25], ["Al", "2b", 0, 0, 0.5], ["Te", "8i", 0.2378, 0.2378, 0.3794]], "relaxed_in": "r²SCAN+rVV10", "starting_structure": "a calculated one from the Alexandria database"}, "values": {"formation_energy_with_its_atom_put_in_its_element_eV": 3.09, "the_same_with_no_atom_moved_eV": 4.2, "element_as": "trigonal Te (space group P3_121)", "change_of_net_moment_muB": 0.0}, "ground_state": {"method": "r²SCAN+rVV10", "program": "dft", "energy_above_hull_meV_per_atom": 6, "magnetic_order": "none"}, "notes_on_the_results": {"notes": ["Relaxing moves the nearest atoms: 1 Al by 0.26 Å inwards; 2 Mg by 0.32 Å inwards; 1 Ag by 1.74 Å inwards. The distances that shorten by 0.4 Å or more, to under 3.6 Å, are 1 Ag–Al from 4.53 to 2.63 Å and 2 Ag–Mg from 4.46 to 3.04 Å.", "The crystal's gap in r²SCAN+rVV10 is 2.31 eV, and the vacancy leaves 2.0 empty states in it, about 1.7 eV above the valence band. Its filled levels lie in the valence band or near it, so any electrons that it frees lie that low, which doesn't rule out a deep donor.", "A learned potential (PET-OMat) gave DFT its first guess. It also pushed the atoms around this vacancy to look for other minima, and the lowest that it reached in that way led DFT to the form that counts. Such a search can miss a still lower one. Also relaxed: the same site from its first guess, 0.43 eV higher (its largest move is Al's 0.61 Å and its shortest new contact is Al–Mg at 3.45 Å)."]}, "run_times": {"this_property": ["The learned potential PET-OMat, relaxations of a supercell with a vacancy (63 atoms, 1 defect position): 32 s on 16 vCPUs (AMD EPYC).", "r²SCAN+rVV10 relaxation in a fixed cell, 2 runs (4 k-points): 29 s (64 atoms, 5 steps) and 33 s (63 atoms, 4 steps) on 16 vCPUs (AMD EPYC).", "r²SCAN+rVV10 single point, 3 runs (63 atoms): from 38 s (4 k-points, spin-polarised) to 56 s (16 k-points) on 16 vCPUs (AMD EPYC), summing to 2.3 min.", "r²SCAN+rVV10 relaxation in a fixed cell, 2 runs (63 atoms, 4 k-points): 88 s (5 steps) and 5.0 min (8 steps) on 4 vCPUs.", "r²SCAN+rVV10 single point (63 atoms, 4 k-points, spin-polarised): 5 s on one H100 GPU.", "r²SCAN+rVV10 single point, 5 runs: from 7 s (8 atoms, 32 k-points) to 2.7 min (63 atoms, 4 k-points, spin-polarised) on 4 vCPUs, summing to 5.8 min.", "r²SCAN+rVV10 single point (63 atoms, 4 k-points, spin-polarised): 46 s on 16 vCPUs (AMD EPYC).", "Together these used 2.1 vCPU-hours and 5 s of an H100.", "Its runs, timed or not, include those on the perfect crystal, but not any shared ones behind its element's energy."]}}